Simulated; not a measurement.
{"formula": "IrSbS", "space_group": "Pca2_1", "property": "shifts of the vibrations at Γ with pressure", "method": {"name": "harmonic modes at Γ, from force constants by perturbation theory in r²SCAN, in cells with 2% less and more volume, with the shape and atoms relaxed", "program": "The DFT code, with our own scripts for the modes and their slopes", "known_error": "In our tests on 14 insulators without moments, half of 62 measured slopes, all under 10 cm⁻¹ per GPa, were met within 0.4, and nine in ten within 1.1."}, "notes": ["A Grüneisen parameter is −d ln ν/d ln V, and a slope is that times the frequency over the bulk modulus, both at zero pressure and 0 K.", "In our tests, two codes' Grüneisen parameters differed by up to 0.15 for lines above 170 cm⁻¹, and mostly by up to 0.4 for those from 90 to 150, and none under 90 was compared. For a line near 90 cm⁻¹ that pressure softens fast, they were −5.9 and −4.4.", "Polar modes are taken at their transverse frequencies.", "The values leave out spin–orbit coupling.", "The remaining notes are on the crystal's structure and ground state.", "The gap in r²SCAN is typically 20 to 30% too narrow, by our tests."], "values": {"highest_mode_slope_cm-1_per_GPa": 3.0, "highest_mode_gruneisen_parameter": 1.25, "least_gruneisen_parameter_of_modes_from_50_cm-1": 0.8, "modes": [{"frequency_cm-1": 109, "symmetry": "B2", "allowed_in": "Raman and infrared", "gruneisen_parameter": 0.9, "slope_cm-1_per_GPa": 0.7, "kinetic_energy_and_motion": "Ir 61%, Sb 36%"}, {"frequency_cm-1": 110, "symmetry": "A2", "allowed_in": "Raman", "gruneisen_parameter": 1.0, "slope_cm-1_per_GPa": 0.7, "kinetic_energy_and_motion": "Ir 61%, Sb 34%"}, {"frequency_cm-1": 111, "symmetry": "A1", "allowed_in": "Raman and infrared", "gruneisen_parameter": 0.9, "slope_cm-1_per_GPa": 0.7, "kinetic_energy_and_motion": "Ir 59%, Sb 37%"}, {"frequency_cm-1": 113, "symmetry": "B1", "allowed_in": "Raman and infrared", "gruneisen_parameter": 0.8, "slope_cm-1_per_GPa": 0.6, "kinetic_energy_and_motion": "Ir 60%, Sb 35%"}, {"frequency_cm-1": 120, "symmetry": "A2", "allowed_in": "Raman", "gruneisen_parameter": 1.0, "slope_cm-1_per_GPa": 0.8, "kinetic_energy_and_motion": "Ir 72%, Sb 27%"}, {"frequency_cm-1": 124, "symmetry": "A2", "allowed_in": "Raman", "gruneisen_parameter": 1.0, "slope_cm-1_per_GPa": 0.8, "kinetic_energy_and_motion": "Ir 72%, Sb 26%"}, {"frequency_cm-1": 152, "symmetry": "B1", "allowed_in": "Raman and infrared", "gruneisen_parameter": 1.9, "slope_cm-1_per_GPa": 1.9, "kinetic_energy_and_motion": "Ir 95%"}, {"frequency_cm-1": 155, "symmetry": "B2", "allowed_in": "Raman and infrared", "gruneisen_parameter": 1.9, "slope_cm-1_per_GPa": 1.9, "kinetic_energy_and_motion": "Ir 97%"}, {"frequency_cm-1": 158, "symmetry": "A1", "allowed_in": "Raman and infrared", "gruneisen_parameter": 1.5, "slope_cm-1_per_GPa": 1.5, "kinetic_energy_and_motion": "Ir 88%"}, {"frequency_cm-1": 166, "symmetry": "A1", "allowed_in": "Raman and infrared", "gruneisen_parameter": 1.2, "slope_cm-1_per_GPa": 1.3, "kinetic_energy_and_motion": "Sb 64%, Ir 35%"}, {"frequency_cm-1": 170, "symmetry": "A2", "allowed_in": "Raman", "gruneisen_parameter": 1.08, "slope_cm-1_per_GPa": 1.2, "kinetic_energy_and_motion": "Sb 59%, Ir 39%"}, {"frequency_cm-1": 171, "symmetry": "B2", "allowed_in": "Raman and infrared", "gruneisen_parameter": 0.89, "slope_cm-1_per_GPa": 1.0, "kinetic_energy_and_motion": "Sb 72%, Ir 26%"}, {"frequency_cm-1": 178, "symmetry": "B1", "allowed_in": "Raman and infrared", "gruneisen_parameter": 0.81, "slope_cm-1_per_GPa": 0.9, "kinetic_energy_and_motion": "Sb 65%, Ir 33%"}, {"frequency_cm-1": 200, "symmetry": "A1", "allowed_in": "Raman and infrared", "gruneisen_parameter": 1.5, "slope_cm-1_per_GPa": 2.0, "kinetic_energy_and_motion": "Sb 76%, Ir 22%"}, {"frequency_cm-1": 203, "symmetry": "B1", "allowed_in": "Raman and infrared", "gruneisen_parameter": 1.36, "slope_cm-1_per_GPa": 1.8, "kinetic_energy_and_motion": "Sb 72%, Ir 25%"}, {"frequency_cm-1": 207, "symmetry": "A1", "allowed_in": "Raman and infrared", "gruneisen_parameter": 1.31, "slope_cm-1_per_GPa": 1.8, "kinetic_energy_and_motion": "Sb 70%, Ir 24%"}, {"frequency_cm-1": 208, "symmetry": "B2", "allowed_in": "Raman and infrared", "gruneisen_parameter": 1.5, "slope_cm-1_per_GPa": 2.0, "kinetic_energy_and_motion": "Sb 81%, Ir 19%"}, {"frequency_cm-1": 209, "symmetry": "A2", "allowed_in": "Raman", "gruneisen_parameter": 1.52, "slope_cm-1_per_GPa": 2.1, "kinetic_energy_and_motion": "Sb 72%, Ir 26%"}, {"frequency_cm-1": 230, "symmetry": "B1", "allowed_in": "Raman and infrared", "gruneisen_parameter": 1.48, "slope_cm-1_per_GPa": 2.2, "kinetic_energy_and_motion": "Sb 82%, Ir 17%"}, {"frequency_cm-1": 230, "symmetry": "A2", "allowed_in": "Raman", "gruneisen_parameter": 1.51, "slope_cm-1_per_GPa": 2.3, "kinetic_energy_and_motion": "Sb 74%, Ir 26%"}, {"frequency_cm-1": 231, "symmetry": "B2", "allowed_in": "Raman and infrared", "gruneisen_parameter": 1.29, "slope_cm-1_per_GPa": 1.9, "kinetic_energy_and_motion": "Sb 65%, Ir 34%"}, {"frequency_cm-1": 282, "symmetry": "A1", "allowed_in": "Raman and infrared", "gruneisen_parameter": 2.51, "slope_cm-1_per_GPa": 4.6, "kinetic_energy_and_motion": "S 88%; stretches Ir–S"}, {"frequency_cm-1": 293, "symmetry": "B2", "allowed_in": "Raman and infrared", "gruneisen_parameter": 2.35, "slope_cm-1_per_GPa": 4.5, "kinetic_energy_and_motion": "S 97%; stretches Ir–S"}, {"frequency_cm-1": 299, "symmetry": "B1", "allowed_in": "Raman and infrared", "gruneisen_parameter": 2.25, "slope_cm-1_per_GPa": 4.4, "kinetic_energy_and_motion": "S 87%; stretches Ir–S"}, {"frequency_cm-1": 301, "symmetry": "A1", "allowed_in": "Raman and infrared", "gruneisen_parameter": 2.16, "slope_cm-1_per_GPa": 4.2, "kinetic_energy_and_motion": "S 94%; stretches Ir–S"}, {"frequency_cm-1": 305, "symmetry": "A2", "allowed_in": "Raman", "gruneisen_parameter": 2.21, "slope_cm-1_per_GPa": 4.4, "kinetic_energy_and_motion": "S 96%; stretches Ir–S"}, {"frequency_cm-1": 321, "symmetry": "A2", "allowed_in": "Raman", "gruneisen_parameter": 2.1, "slope_cm-1_per_GPa": 4.4, "kinetic_energy_and_motion": "S 98%; stretches Ir–S"}, {"frequency_cm-1": 322, "symmetry": "B1", "allowed_in": "Raman and infrared", "gruneisen_parameter": 2.13, "slope_cm-1_per_GPa": 4.5, "kinetic_energy_and_motion": "S 98%; stretches Ir–S"}, {"frequency_cm-1": 329, "symmetry": "B2", "allowed_in": "Raman and infrared", "gruneisen_parameter": 2.08, "slope_cm-1_per_GPa": 4.5, "kinetic_energy_and_motion": "S 95%; stretches Ir–S"}, {"frequency_cm-1": 349, "symmetry": "A1", "allowed_in": "Raman and infrared", "gruneisen_parameter": 1.18, "slope_cm-1_per_GPa": 2.7, "kinetic_energy_and_motion": "S 95%; stretches Sb–S"}, {"frequency_cm-1": 360, "symmetry": "A2", "allowed_in": "Raman", "gruneisen_parameter": 1.3, "slope_cm-1_per_GPa": 3.1, "kinetic_energy_and_motion": "S 93%; stretches Sb–S"}, {"frequency_cm-1": 363, "symmetry": "B1", "allowed_in": "Raman and infrared", "gruneisen_parameter": 1.28, "slope_cm-1_per_GPa": 3.0, "kinetic_energy_and_motion": "S 94%; stretches Sb–S"}, {"frequency_cm-1": 364, "symmetry": "B2", "allowed_in": "Raman and infrared", "gruneisen_parameter": 1.25, "slope_cm-1_per_GPa": 3.0, "kinetic_energy_and_motion": "S 93%; stretches Sb–S"}], "bulk_modulus_GPa": 153, "percent_change_of_axes_for_1_percent_of_volume": {"a": 0.34, "b": 0.32, "c": 0.34}}, "structure": {"cell": {"a": 6.079, "b": 6.066, "c": 6.079}, "sites": [["Ir", "4a", 0.0093, 0.2347, 0], ["Sb", "4a", 0.1194, 0.6344, 0.1166], ["S", "4a", 0.118, 0.1266, 0.3795]], "relaxed_in": "r²SCAN", "starting_structure": "a calculated one from the Materials Project"}, "ground_state": {"method": "r²SCAN", "program": "dft", "energy_above_hull_meV_per_atom": 0, "magnetic_order": "none"}, "notes_on_the_results": {"notes": ["A separate calculation of its harmonic spectrum, by frozen waves, found no imaginary mode at its own wavevectors."]}, "run_times": {"this_property": ["r²SCAN relaxation in a fixed cell, 6 runs (12 atoms, 200 k-points): from 13 s (1 step) to 25 s (5 steps) on 16 vCPUs (AMD EPYC), summing to 2.0 min.", "r²SCAN DFPT Γ-point phonons with their ground state, 3 runs (12 atoms, 96 k-points): 36 to 49 s each on 16 vCPUs (Intel Xeon), summing to 2.1 min.", "Together these used 66 vCPU-minutes."]}}